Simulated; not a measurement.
{"formula": "Ba6Pt2Se", "space_group": "R3", "property": "electric field gradients and quadrupole couplings", "method": {"name": "r²SCAN", "program": "dft", "known_error": "In our tests on 74 crystals, 83 quadrupole couplings of various elements lay typically 10% from the measured ones, and within 25% four times in five, though small ones can be far off."}, "notes": ["The gradients are for atoms at rest. Vzz is the tensor's principal value of largest size. A coupling is the size of eQVzz/h, for the isotope's tabulated quadrupole moment Q (Stone, IAEA, INDC(NDS)-0833, 2021). A site's number counts its element's sites in the structure's order.", "Spin–orbit coupling is left out, which can move the gradients at and beside Pt. In our tests it moved some heavy elements' by next to nothing, and Bi's in Bi₂Se₃ by over half."], "caution": "Some of these results are doubtful; see the notes after them.", "values": {"sites": {"Ba1": {"Vzz_1e21_V_per_m2": -9.32, "asymmetry": 0.82, "Vzz_axis": "at 68° to its shortest bond (to Pt)", "isotope": "137Ba", "quadrupole_coupling_size_MHz": 53.2, "highest_NQR_line_MHz": 29.4}, "Ba2": {"Vzz_1e21_V_per_m2": -9.18, "asymmetry": 0.53, "Vzz_axis": "at 87° to its shortest bond (to Pt)", "isotope": "137Ba", "quadrupole_coupling_size_MHz": 52.4, "highest_NQR_line_MHz": 27.4}, "Pt1": {"Vzz_1e21_V_per_m2": null}, "Pt2": {"Vzz_1e21_V_per_m2": null}, "Se": {"Vzz_1e21_V_per_m2": 0.01}}}, "structure": {"cell": {"a": 7.959, "c": 22.79}, "sites": [["Ba", "9b", 0.0025, 0.3412, 0], ["Ba", "9b", 0.0089, 0.6979, 0.5031], ["Pt", "3a", 0, 0, 0.4132], ["Pt", "3a", 0, 0, 0.5911], ["Se", "3a", 0, 0, 0.9183]], "relaxed_in": "r²SCAN", "starting_structure": "a calculated one from the Alexandria database"}, "ground_state": {"method": "r²SCAN", "program": "dft", "energy_above_hull_meV_per_atom": 94, "magnetic_order": "none"}, "notes_on_the_results": {"notes": ["In 10²¹ V/m², Vzz comes out as −0.42 (asymmetry 0.00) at Pt1 and −4.2 (asymmetry 0.00) at Pt2. That isn't given as a value, since it's what is left of large parts that cancel, on which our codes have disagreed.", "At Se, a coarser mesh of k-points may change the gradient by up to a quarter, or by 0.04 × 10²¹ V/m² where it is small.", "At Se the asymmetry comes out as 0.00. Only Vzz is given as a value, and it shows only that the gradient is near zero, since in a metal so small a one may be mostly the k-mesh's noise.", "Where the asymmetry is near 1, Vzz's sign and axis say little."]}, "run_times": {"this_property": ["r²SCAN single point with electric field gradients, 2 runs (9 atoms): 17 s (448 k-points) and 81 s (11×11×11 k-mesh) on 16 vCPUs."]}}